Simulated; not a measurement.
{"formula": "LiBO2", "space_group": "I-42d", "property": "point defect", "of": {"defect": "O vacancy"}, "method": {"name": "r²SCAN supercell at one k-point, searched from several starting structures in PBEsol, corrected for its size, and set against HSE06's band edges", "program": "VASP 6.6.1, with our DFT code for the band edges and the permittivity, and pydefect 0.10.1 for the correction", "known_error": "Seven anion vacancies' levels were 0.6 eV from measured ones on average; formation energies were 0.5 eV off for Schottky and Frenkel pairs, nearly all in halides, and a like calculation of neutral oxygen vacancies was 0.8 eV off."}, "notes": ["Charges from +2 to 0 were calculated, in a supercell of 128 atoms whose images lie 10.6 Å apart. There, at one mean-value k-point, away from Γ, VASP relaxed seven defect structures with PBEsol, and then, with r²SCAN, the best at each charge that the defect held. A relaxation stops, often at its first step in the second functional, once it is predicted to gain under 4 meV more in the first or 8 meV in the second, and that gain is counted. One that runs out of steps may have up to 50 meV left. The size correction (after Kumagai and Oba) uses a static permittivity of 6.5 to 9.9 by axis.", "The remaining notes are on the crystal's structure and ground state.", "The measured crystal that matches it was made under high pressure, and may be only metastable at normal pressure.", "The gap in r²SCAN is typically 20 to 30% too narrow, by our tests."], "caution": "Some of these results are doubtful; see the notes after them.", "structure": {"cell": {"a": 4.177, "c": 6.535}, "sites": [["Li", "4a", 0, 0, 0], ["B", "4b", 0, 0, 0.5], ["O", "8d", 0.3412, 0.25, 0.125]], "relaxed_in": "r²SCAN", "starting_structure": "a measured one from the Crystallography Open Database"}, "values": {"host_band_gap_eV": 9.21, "stable_charges": [2, 0], "further_charges_may_be_stable": true, "transition_levels": [{"charges": "+2/0", "above_valence_band_eV": 4.28, "below_conduction_band_eV": 4.93}], "formation_energy_with_fermi_level_at_valence_band_top_eV": {"+2": -6.01, "+1": -1.64, "0": 2.55}, "formation_energy_with_fermi_level_in_mid_gap_eV": 2.55, "growth_for_these_energies": {"favours_the_defect": "most", "chemical_potentials_from_elements_at_0_K_eV": {"O": -4.52}, "in_equilibrium_with": ["solid B₆O from the Materials Project", "solid Li₃BO₃ from the Materials Project"]}, "opposite_growth": {"chemical_potentials_from_elements_at_0_K_eV": {"O": -1.1}, "in_equilibrium_with": ["O₂ gas at 1000 K and 1 bar"], "adds_to_formation_energy_eV": 3.42}, "capture_of_a_carrier": {"charge_before": 2, "captures": "electron", "zero_phonon_line_eV": 4.84, "relaxation_energy_eV": 1.96, "mean_phonon_energy_meV": 92, "huang_rhys_factor": 21.3, "classical_barrier_to_nonradiative_capture_eV": 1.06, "emission_peak_if_radiative_eV": 2.88, "emission_width_at_300_K_eV": 1.03}}, "ground_state": {"method": "r²SCAN", "program": "our DFT code", "energy_above_hull_meV_per_atom": 0, "magnetic_order": "none"}, "notes_on_the_results": {"notes": ["Aligned by the mean electrostatic potential, HSE06's valence-band top lies 0.90 eV below r²SCAN's, and its conduction-band bottom 0.20 eV above r²SCAN's, whose gap is 8.11 eV with the supercell's settings. Unless it is said below, a deep level stays put while those edges move, so its depth changes by that edge's shift.", "The level (+2/0) takes more than one electron at once, but there the charge +1 lies 0.09 eV higher, so near that a negative U isn't shown.", "At a charge of +2, its 2 nearest B (at first 1.48 Å away) move about 0.4 Å outwards. At a charge of 0, its 2 nearest B (at first 1.48 Å away) move about 0.15 Å inwards.", "At a charge of +2 the defect can capture an electron from the conduction-band bottom, which frees 4.84 eV. The atoms then move, by 1.5 amu^½ Å in mass-weighted distance, and give 1.96 eV to phonons, so the emission peaks at 2.88 eV. Of that relaxation, 0.45 eV is the correction for the cell's size, mostly for the ions' polarisation beyond it. The motion and its forces are only those within the cell. By the forces that set off that motion, the phonons' mean energy is 92 meV, and so the Huang–Rhys factor is 21. That makes the band 1.00 eV wide at half its height in the cold, and 1.03 eV at 300 K. The two states' parabolas cross 1.1 eV up, which is the classical barrier to capture without light. Any error in HSE06's gap passes into these energies. This capture is at the level (+2/+1), 4.37 eV above the valence-band top and 4.84 eV below the conduction-band bottom. That isn't among the levels above, since the state at a charge of +1 misses being stable by 0.09 eV where it comes nearest. In that state, with one unpaired electron and 60% of the atoms' spin on two B and two O, its 2 nearest B (at first 1.48 Å away) move about 0.2 Å outwards. Stiff modes rule the phonons' mean energy, so the Huang–Rhys factor is a lower bound. In our tests in GaN, this method's emission peaks were 0.15 to 0.9 eV too low.", "No run was made at a negative charge, since the search stops where PBEsol shows no level of the defect's own for more electrons, so such a state isn't ruled out.", "O₂ is taken as no richer than at 1000 K and 1 bar, and all else is at 0 K. With the Fermi level less than 3.00 eV above the valence-band top its energy is below zero, so it would form until it had pushed the Fermi level back.", "HSE06 often makes so wide a gap too narrow, by a few tenths of an eV or, in the widest, by over 2 eV, so levels may lie further from one edge or both than is given, and one just inside the true gap may be missed. The edges' error also passes into the formation energies of charged states, and of those with a shallow or localised carrier."]}, "run_times": {"this_property": ["Our DFT code, r²SCAN single point (8 atoms, 144 k-points): 5 s on 4 vCPUs (AMD EPYC).", "Our DFT code, HSE06 single point with band energies (8 atoms, 5×5×5 k-mesh, bands at 3 k-points): 12 s on 16 vCPUs (AMD EPYC).", "Our DFT code, r²SCAN single point with band energies (8 atoms, 7×7×7 k-mesh, bands at 4 k-points): 5 s on 4 vCPUs (AMD EPYC).", "Our DFT code, r²SCAN DFPT Γ-point phonons, permittivity and Born charges with their ground state (8 atoms, 144 k-points, further k-points of its own for the field's response): 16 s on 4 vCPUs (AMD EPYC).", "pydefect, finite-size charge corrections, 8 runs: 2 to 3 s each on 4 vCPUs (AMD EPYC), summing to 19 s.", "Its runs, timed or not, include those on the perfect crystal, and any on an element, but not those behind its hull of competing phases."]}}